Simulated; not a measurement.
{"formula": "Na3Li3Fe2(CO3)2(PO4)2", "space_group": "P1", "property": "Bader charges", "method": {"name": "r²SCAN+U (U = 2.5 eV on Fe), with Bader's analysis of the density", "program": "our DFT code", "known_error": "In our tests on over 100 crystals, our DFT code's and VASP's mean charges of an element differed by 0.01 e in the median, and by about 0.3 e at most, in perchlorates, where our DFT code's match a calculation with all the electrons."}, "notes": ["Sites are numbered by element in the order of the structure's list, and are given only where an element's atoms differ by 0.05 e or more.", "A Bader charge is not an oxidation state: in a salt it's usually smaller, and in an alloy it also counts how the atoms share the space.", "Our own script averages the atoms' charges, and gives any maximum of the density on a bond between two like atoms of a non-metal or metalloid to those atoms.", "The remaining notes are on the crystal's structure and ground state.", "In our tests on oxides, the gap in r²SCAN with a U missed measured ones by 0.5 eV on average, and was about as often too wide as too narrow.", "r²SCAN+U can choose the wrong magnetic order, or give one to a crystal that really has none."], "values": {"mean_charges_e": {"Na": 0.89, "Li": 0.91, "Fe": 1.51, "C": 2.34, "P": 3.87, "O": -1.49}, "charges_of_unlike_sites_e": {"O1": -1.38, "O2": -1.58, "O3": -1.32, "O4": -1.34, "O5": -1.58, "O6": -1.38, "O7": -1.6, "O8": -1.59, "O9": -1.6, "O10": -1.34, "O11": -1.37, "O12": -1.6, "O13": -1.59, "O14": -1.58}, "mean_basin_volumes_Å3": {"Na": 8.3, "Li": 3.4, "Fe": 10.2, "C": 3.4, "P": 2.8, "O": 15.6}}, "structure": {"cell": {"a": 4.996, "b": 6.652, "c": 8.624, "alpha": 93.31, "beta": 90.94, "gamma": 90.39}, "sites": [["Na", "1a", 0, 0, 0], ["Na", "1a", 0.0016, 0.2431, 0.6599], ["Na", "1a", 0.4949, 0.7093, 0.1508], ["Li", "1a", -0.0287, 0.7143, 0.6312], ["Li", "1a", 0.4892, 0.5129, 0.7937], ["Li", "1a", 0.5448, 0.1723, 0.2132], ["Fe", "1a", 0.5233, 0.9822, 0.5666], ["Fe", "1a", 0.9758, 0.4677, 0.2628], ["C", "1a", -0.0055, 0.5076, 0.941], ["C", "1a", 0.4915, 0.0098, 0.8663], ["P", "1a", 0.0491, 0.9671, 0.3327], ["P", "1a", 0.453, 0.482, 0.4951], ["O", "1a", 0.0993, 0.5455, 0.8101], ["O", "1a", 0.1446, 0.5033, 0.48], ["O", "1a", 0.1508, 0.4515, 0.0517], ["O", "1a", 0.2778, 1.0011, 0.7808], ["O", "1a", 0.3605, -0.0156, 0.3469], ["O", "1a", 0.4812, 0.0084, 0.0148], ["O", "1a", 0.5189, 0.3049, 0.596], ["O", "1a", 0.5657, 0.4553, 0.3296], ["O", "1a", 0.57, 0.6669, 0.5896], ["O", "1a", 0.7171, 0.0149, 0.7963], ["O", "1a", 0.7425, 0.5211, 0.9619], ["O", "1a", 0.9374, 0.1503, 0.2519], ["O", "1a", 0.9397, 0.9567, 0.4971], ["O", "1a", 0.9745, 0.7819, 0.2259]], "relaxed_in": "r²SCAN+U (U = 2.5 eV on Fe)", "starting_structure": "a calculated one from the Materials Project"}, "ground_state": {"method": "r²SCAN+U", "program": "our DFT code", "energy_above_hull_meV_per_atom": 30, "magnetic_order": "antiferromagnetic"}, "run_times": {"this_property": ["Our DFT code, r²SCAN+U single point with Bader charges (52 atoms, 72 k-points, spin-polarised): 3.5 min on 16 vCPUs (Intel Xeon)."]}}